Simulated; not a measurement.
{"formula": "Ag2HfBr6", "space_group": "R-3", "property": "electric field gradients and quadrupole couplings", "method": {"name": "r²SCAN+rVV10", "program": "dft", "known_error": "In our tests on 74 crystals, 83 quadrupole couplings of various elements lay typically 10% from the measured ones, and within 25% four times in five, though small ones can be far off."}, "notes": ["The gradients are for atoms at rest. Vzz is the tensor's principal value of largest size. A coupling is the size of eQVzz/h, for the isotope's tabulated quadrupole moment Q (Stone, IAEA, INDC(NDS)-0833, 2021).", "Spin–orbit coupling is left out, which can move the gradients at and beside Hf. In our tests it moved some heavy elements' by next to nothing, and Bi's in Bi₂Se₃ by over half.", "The remaining notes are on the crystal's structure and ground state.", "r²SCAN+rVV10 puts Cu's and Ag's filled d levels too high, so such a compound's gap is typically 1 to 2 eV too narrow, and can close.", "With spin–orbit coupling a gap in r²SCAN+rVV10 is usually too narrow, so it needn't be nearer the real one than the gap without."], "structure": {"cell": {"a": 6.863, "c": 18.431}, "sites": [["Ag", "6c", 0, 0, 0.1982], ["Hf", "3a", 0, 0, 0], ["Br", "18f", 0.0044, 0.375, 0.748]], "relaxed_in": "r²SCAN+rVV10", "starting_structure": "a calculated one from the Alexandria database"}, "values": {"sites": {"Ag": {"Vzz_1e21_V_per_m2": 2.77, "asymmetry": 0.0}, "Hf": {"Vzz_1e21_V_per_m2": 1.7, "asymmetry": 0.0, "isotope": "177Hf", "quadrupole_coupling_size_MHz": 139, "highest_NQR_line_MHz": 29.7}, "Br": {"Vzz_1e21_V_per_m2": 14.2, "asymmetry": 0.12, "Vzz_axis": "at 21° to its shortest bond (to Hf)", "isotope": "79Br", "quadrupole_coupling_size_MHz": 106, "highest_NQR_line_MHz": 53.3}}}, "ground_state": {"method": "r²SCAN+rVV10", "program": "dft", "energy_above_hull_meV_per_atom": 5, "magnetic_order": "none"}, "notes_on_the_results": {"notes": ["Among the atoms of Br, Vzz lies along 3 different directions.", "By Löwdin's projections, Br's p orbital along the axis of Vzz holds 1.72 electrons, and the two across it 1.84 each on average. These counts move charge from anions to cations, so they compare only between sites with like neighbours, and to about 0.03 electron. In our tests an imbalance of under 0.2 electron followed the gradient poorly."]}, "run_times": {"this_property": ["r²SCAN+rVV10 single point with electric field gradients (9 atoms, 196 k-points): 24 s on 4 vCPUs (Intel Xeon).", "r²SCAN+rVV10 single point (9 atoms, 196 k-points): 31 s on 4 vCPUs (Intel Xeon).", "Together these used 3.7 vCPU-minutes."]}}